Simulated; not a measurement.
{"fragment": "CH2", "formula": "CH2", "face": "Ru(10-11)", "about": "Part of a network of reactions for the thermal atomic layer deposition of Ru on itself. The slab was cut from the crystal at rev-vdW-DF2's lattice (a = 2.711, c = 4.276 Å), and is 6.5 Å thick, with its lowest 50% of atoms held. In rev-vdW-DF2 its surface energy is 10% above that of the lowest face that was tried, (0001). In rev-vdW-DF2's tests of this slab with Cl, CO and an adatom, a finer k-mesh than the energies' moved an energy of adsorption by up to 0.02 eV (1.0%), a wider cell (where the site was the same) by 0.008 eV (0.4%), and more held layers by 0.09 eV (4.8%), where the percentages are of those energies' mean size.", "method": "Plane-wave PAW DFT. rev-vdW-DF2 made the structures and vibrations, from starts that learned potentials proposed, and r²SCAN+rVV10, optB88-vdW and RPBE are single points on those structures. optB88-vdW is close kin to rev-vdW-DF2, so their agreement shows little, and RPBE has no dispersion, so it binds large fragments too weakly. A star marks what is adsorbed. Each fragment is alone in its cell on a clean face, where a film that grows is crowded and rough. Energies are electronic, with no zero-point energy unless they say so. The slab is Ru56, with its lowest 28 atoms held, in a cell of 0.93 nm² by 22.5 Å, with a dipole correction. Its k-mesh is 2×2 shifted for structures and 3×3 for energies, which are extrapolated from a Gaussian smearing of 0.2 eV. Each energy had a search for lower electronic states. rev-vdW-DF2's also tested for a magnet, and the other methods have spin only where it found one. Free molecules and solids were relaxed in rev-vdW-DF2 too, in cells and meshes of their own, and each method has one cutoff for them and the slab. Atoms count as bonded within 1.22 times the sum of their covalent radii plus 0.1 Å, and hollows of different stacking aren't told apart. Wavenumbers are with the slab held still, so by the reduced mass the stretch of a bond to one of its atoms is too low, by up to about half where that atom is much the lighter.", "search": "The learned potential PET-MAD relaxed 32 starts, which were made by docking it at random sites. It then tried 16 changes to the lowest. Another learned potential relaxed 96 more starts. DFT relaxed 5 of the proposed structures.", "known_errors": ["Against 9 binding energies of H, O and small molecules on Ru, Rh and Ir, derived from measurements, the mean absolute error was 0.33 eV (29% of the mean size) in rev-vdW-DF2, 0.49 (43%) in r²SCAN+rVV10, 0.33 (29%) in optB88-vdW and 0.29 (25%) in RPBE. In rev-vdW-DF2, all of them were too strong. RPBE's error is mostly that of NH₃ and two alkanes, which it binds too weakly or not at all. In rev-vdW-DF2, 7 differences between them of over 0.2 eV (0.61 on average) were 25% off, and 100% had the right sign. So rev-vdW-DF2 missed our pass mark (0.2 eV and 25%, with differences under 50% off and 85% right in sign). Trends between faces are barely tested. No measured case had a halogen, a precursor or a large ligand, or was on Mo or a compound.", "A random 75 early fragments were searched again, about three times as hard and from another seed. In rev-vdW-DF2 that found a state over 0.1 eV lower (3% of a mean formation energy) in 6 of them, by at most 0.8 eV. The larger ones among them had had about 50 to 65 starts on PET-MAD, where later ones have 112."], "formation_energy_eV": {"reaction": "CH4(g) → CH2* + H2(g)", "rev-vdW-DF2": 0.2, "r²SCAN+rVV10": 0.15, "optB88-vdW": 0.31, "RPBE": 0.71, "range": "0.56 eV, 164% of their mean size (0.16 eV without RPBE)", "signs": "agree"}, "in_rev-vdW-DF2": {"bonded": "C to 3 Ru; H to 1 Ru", "bonds_to_the_slab_Å": {"C1–Ru(s)": [2.06, 2.06, 2.16], "H3–Ru(s)": [1.83]}, "own_bonds_Å": {"C1–H2": 1.1, "C1–H3": 1.21}, "bader_charge_e": -0.44, "bader_charges_e": {"C1": -0.52, "H2": 0.09, "H3": -0.01}, "work_function_eV": {"clean": 5.2, "with_it": 4.95}, "d_band_centre_of_the_bonded_atoms_when_clean_eV": -1.38, "largest_move_of_a_slab_atom_Å": 0.06, "wavenumbers_cm-1": "321 337 405 545 623 673 1481 1962 2969", "poses_and_their_eV_above_it_on_the_structures_mesh": [["C to 3 Ru; H to 1 Ru", 0.0], ["C to 3 Ru; H to 1 Ru", 0.02], ["C to 4 Ru; H to 2 Ru", 0.05], ["C to 3 Ru; H to 1 Ru", 0.2]], "structure_Å": "C1 0.00 0.00 1.38; H2 0.33 0.01 2.43; H3 -1.20 -0.01 1.58; Ru(s) -1.43 0.00 -0.24; Ru(s) 0.81 1.36 0.06; Ru(s) 0.81 -1.36 0.06"}, "run_times": ["a search for a fragment's poses with the learned potential PET-MAD (59 atoms): 152 s on 16 vCPUs (Intel Xeon).", "relaxations with a learned potential, and not DFT (59 atoms): 9 s on one shared H100.", "rev-vdW-DF2 relaxation of a slab, 6 runs (56 to 59 atoms): 27 to 125 s each on 16 vCPUs (AMD EPYC, Intel Xeon).", "rev-vdW-DF2 single point on a slab, with a search for lower electronic states, 3 runs (56 to 59 atoms): 19 to 218 s each on 16 vCPUs (AMD EPYC).", "r²SCAN+rVV10 single point on a slab, with a search for lower electronic states, 2 runs (56 to 59 atoms): 134 to 172 s each on 16 vCPUs (AMD EPYC, Intel Xeon).", "optB88-vdW single point on a slab, with a search for lower electronic states, 2 runs (56 to 59 atoms): 45 s each on 16 vCPUs (AMD EPYC).", "RPBE single point on a slab, with a search for lower electronic states, 2 runs (56 to 59 atoms): 63 to 65 s each on 16 vCPUs (Intel Xeon).", "rev-vdW-DF2 force constants of an adsorbate by finite differences in the DFT code (59 atoms): 160 s on 16 vCPUs (AMD EPYC)."]}